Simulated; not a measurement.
{"formula": "LaMg6Ag", "space_group": "R-3m", "property": "Bader charges", "method": {"name": "r²SCAN, with Bader's analysis of the density", "program": "our DFT code", "known_error": "In our tests on over 100 crystals, our DFT code's and VASP's mean charges of an element differed by 0.01 e in the median, and by about 0.3 e at most, in perchlorates, where our DFT code's match a calculation with all the electrons."}, "notes": ["Sites are numbered by element in the order of the structure's list, and are given only where an element's atoms differ by 0.05 e or more.", "A Bader charge is not an oxidation state: in a salt it's usually smaller, and in an alloy it also counts how the atoms share the space.", "Our own script averages the atoms' charges, and gives any maximum of the density on a bond between two like atoms of a non-metal or metalloid to those atoms.", "Electrons between the atoms, as in an electride, count as an atom's unless the density has a maximum there."], "values": {"mean_charges_e": {"La": 0.87, "Mg": 0.28, "Ag": -2.56}, "charges_of_unlike_sites_e": {"Mg1": 1.05, "Mg2": 0.33, "Mg3": -0.54}, "mean_basin_volumes_Å3": {"La": 30.5, "Mg": 19.8, "Ag": 44.2}}, "structure": {"cell": {"a": 4.956, "c": 27.255}, "sites": [["La", "3a", 0, 0, 0], ["Mg", "6c", 0, 0, 0.1326], ["Mg", "6c", 0, 0, 0.2508], ["Mg", "6c", 0, 0, 0.3989], ["Ag", "3b", 0, 0, 0.5]], "relaxed_in": "r²SCAN", "starting_structure": "a calculated one from the Alexandria database"}, "ground_state": {"method": "r²SCAN", "program": "our DFT code", "energy_above_hull_meV_per_atom": 84, "magnetic_order": "none"}, "run_times": {"this_property": ["Our DFT code, r²SCAN single point with Bader charges (8 atoms, 500 k-points): 17 s on 4 vCPUs (AMD EPYC)."]}}